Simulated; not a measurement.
{"material": "amorphous SiO₂/largely crystalline HfO₂ with an oxide layer of 50% Tc and 50% Y, at 3.6×10¹⁴ cations/cm²", "family": "thinner and thicker dipole layers between amorphous silica and largely crystalline hafnia", "design": {"dopant": "Tc", "codopant": "Y", "share": 50, "cations": 4}, "added_cations_1e14_per_cm2": {"Tc": 1.81, "Y": 1.81}, "method": "Learned potentials made this structure. NEP89 quenched the two films, and PET-MAD relaxed them, and then, with every mass set to 25 u, melted the middle of the stack at 5000 K, held it at 3200 K for 4.5 ps, cooled it to 1400 K in 9 ps and then to 100 K, and relaxed it. r²SCAN at 500 eV (PAW, Γ point, dipole correction) then relaxed it for up to 12 steps, towards 0.12 eV/Å. Atoms tagged 0 stayed where the potentials put them, and those tagged 2 moved as one body. The undoped stacks' and crystalline oxides' values were calculated beforehand in the DFT code, with the same PAW files. A threshold shift is the vacuum step of a blank, which is the same stack with a layer of HfO₂, less this stack's. In trials with Tc alone, at eight cations a cell, no chain of bonds joined the silica to the hafnia in 8 of 11 cells. The shift of such a cell is that of two separate faces with the oxide between them, and not of a bonded gate stack. The blank's layer has as many cations as this one. What HSE06 adds to the blank is taken from a blank with eight. No cell was tested for whether bonds still join the silica to the hafnia.", "check_against_measurements": "At this dose the method failed its check. With La, Al and Y, mean shifts from the blank were 0.165 V off, where predicting no shift gives 0.166, though the three came out in the measured order. From the stack with no layer, which wasn't the check's zero, they were 0.05 V off. The measured values were interpolated or scaled from other doses, and the other elements and quantities are unchecked at this one. No measured shift was compared for Tc. Measured with Y alone, in other stacks: −0.14 V for 0.1 nm of its oxide, and −0.22 V for 0.7 nm (Zheng et al., IEEE Transactions on Electron Devices, 2022).", "limits": "There is no silicon channel, gate metal or fixed charge, and the layer was put at the interface by hand. The potentials have no explicit long-range electrostatics. PET-MAD's energies favour large dipoles more than r²SCAN's do, so it probably exaggerates differences between layers. The slab's free faces can set its gap. The melt's height is fixed by an assumed volume for each oxide, which the added thickness mostly repeats.", "note": "This is one small glass. Its step scatters from glass to glass by 0.6 to 1.2 V, depending on the layer, so only the mean of many is a prediction. A state's shares are as the DFT code divides it among the atoms, and another division would give other shares.", "zero_of_the_shifts": "The blank only adds HfO₂ to HfO₂, which should shift nothing, yet its vacuum step lies 0.21 ± 0.05 V from that of the stack with no layer, for an unknown cause. So the zero of these shifts is unsure by about that much, and those from the blank were mostly more negative than the measured ones.", "threshold_shift_of_all_cells_V": {"mean": -0.266, "standard_error": 0.083, "cells": 114, "mean_from_the_stack_with_no_layer": -0.044}, "r2SCAN": {"vacuum_step_hafnia_less_silica_eV": -1.145, "slab_gap_eV": 1.962, "highest_filled_state_shares": {"O": 0.95, "Si": 0.0, "Hf": 0.05, "Tc": 0.0, "Y": 0.0}, "lowest_empty_state_shares": {"O": 0.5, "Si": 0.0, "Hf": 0.01, "Tc": 0.48, "Y": 0.01}, "threshold_shift_V": -0.365, "largest_force_left_eV_per_angstrom": 0.084, "dopants": {"Tc": {"effective_coordination_number": 4.01, "oxygen_bond_angstrom": 1.729, "share_of_its_oxygens_on_Si": 0.11, "share_of_its_oxygens_on_Hf": 0.44}, "Y": {"effective_coordination_number": 4.82, "oxygen_bond_angstrom": 2.226, "share_of_its_oxygens_on_Si": 0.36, "share_of_its_oxygens_on_Hf": 0.55}}, "Si_O_Si_bridges": 45, "oxygens_on_one_Si": 6, "O_O_bonds": 0}, "structure_from_the_learned_potentials": {"cell_angstrom": [10.5, 10.5, 29.0], "elements": "O O O O O O Si O Si Si Si O O O O O Si Si Si O O O O O O Si Si Si O O O Si O O O O Si O O O O Si O O O O Si Si O O Si Si O O Si O O O O O Si Si Si Si O O O Si O O O Si O O Hf O O Hf O Hf O O O Hf O Hf O O O O Hf O Hf Hf Hf Hf O O O O O O Hf O O O Hf O Hf O O O O Hf O O Hf Hf O O O Hf O O Hf O Hf O O O Hf Hf O O O Hf Hf O O O O Hf O O O O O O Tc Y O O Y O O O Tc O", "tags": "10111001101101000101001001100010000101111001000010001111001111100101010121112212222122111221211121121122211112112222121221122112211122122111222111111111111111", "positions_angstrom": [[7.726, 2.609, 10.086], [5.072, 6.774, 6.79], [5.87, 4.326, 9.739], [7.614, 4.562, 11.776], [1.016, 8.104, 12.229], [7.881, 7.636, 6.453], [1.552, 8.604, 6.796], [5.907, 8.888, 11.134], [4.528, 5.218, 9.95], [4.148, 9.952, 6.628], [8.377, 0.377, 12.082], [5.027, 6.686, 10.38], [2.979, 3.093, 6.698], [3.059, 2.181, 12.17], [3.766, 5.393, 8.52], [9.77, 1.144, 8.885], [4.413, 2.364, 6.929], [5.768, 9.425, 12.659], [8.202, 1.289, 9.289], [3.717, 4.531, 11.202], [1.189, 4.68, 8.279], [5.832, 3.13, 6.621], [1.799, 10.493, 12.487], [2.469, 7.542, 7.66], [9.342, 5.638, 5.732], [0.754, 6.536, 12.015], [3.235, 0.596, 12.064], [9.357, 4.074, 6.179], [6.7, 7.83, 8.645], [0.802, 9.751, 7.659], [1.123, 6.266, 10.423], [0.252, 5.694, 9.14], [4.373, 0.968, 6.081], [9.897, 6.681, 8.14], [2.63, 5.498, 6.197], [7.709, 6.964, 10.796], [3.447, 0.871, 9.082], [8.8, 1.83, 12.619], [0.668, 9.828, 10.219], [5.625, 2.885, 11.917], [1.551, 5.824, 13.24], [7.42, 2.819, 6.901], [1.883, 1.278, 8.899], [3.959, 3.638, 13.93], [0.444, 3.66, 6.091], [4.423, 2.023, 8.517], [1.805, 4.212, 6.823], [0.62, 0.262, 8.899], [7.076, 10.34, 12.906], [3.784, 10.035, 8.221], [9.432, 7.019, 6.6], [6.34, 7.835, 7.067], [5.522, 8.338, 13.804], [9.484, 5.024, 9.95], [6.341, 7.613, 10.225], [9.147, 3.778, 17.222], [8.34, 2.939, 5.493], [7.462, 1.465, 7.834], [0.521, 6.825, 15.625], [3.739, 0.348, 10.564], [4.119, 3.404, 12.336], [8.615, 5.673, 11.159], [1.851, 6.317, 14.805], [3.541, 6.37, 7.246], [8.438, 3.956, 7.577], [7.994, 0.182, 10.463], [2.795, 9.296, 5.923], [6.715, 3.539, 10.89], [5.598, 9.187, 6.503], [9.645, 9.89, 12.36], [0.24, 7.899, 6.056], [0.617, 9.593, 11.814], [7.917, 3.196, 21.489], [3.101, 7.327, 14.843], [2.543, 6.823, 19.404], [9.051, 1.517, 19.783], [7.916, 10.197, 21.49], [4.078, 1.442, 21.986], [0.788, 3.65, 18.92], [1.413, 6.691, 23.081], [7.96, 1.444, 23.446], [10.445, 6.693, 21.687], [10.444, 3.193, 21.689], [2.567, 2.95, 19.349], [2.708, 4.942, 23.457], [1.413, 3.191, 23.082], [1.051, 6.224, 18.227], [7.292, 6.398, 14.746], [1.586, 8.588, 18.957], [7.96, 4.943, 23.444], [6.668, 3.19, 23.076], [7.017, 8.899, 18.809], [9.33, 4.942, 21.974], [4.986, 4.887, 18.081], [0.492, 4.522, 17.196], [5.252, 8.201, 18.158], [0.267, 1.441, 23.502], [9.053, 7.082, 17.572], [3.997, 8.402, 19.879], [5.521, 1.44, 23.507], [9.853, 0.795, 15.273], [0.926, 2.832, 15.982], [1.414, 10.19, 23.082], [0.266, 4.942, 23.503], [2.667, 6.695, 21.5], [4.975, 2.296, 16.524], [0.869, 0.66, 16.497], [6.474, 3.652, 18.583], [8.35, 3.318, 19.032], [10.443, 10.191, 21.69], [5.38, 7.957, 16.194], [3.83, 1.416, 19.892], [5.191, 10.191, 21.694], [6.667, 6.69, 23.075], [2.708, 1.445, 23.458], [5.52, 8.44, 23.507], [8.124, 6.885, 19.252], [9.33, 1.442, 21.974], [1.743, 1.144, 18.395], [2.665, 3.196, 21.499], [7.918, 6.695, 21.489], [8.571, 10.153, 19.121], [6.244, 6.391, 18.721], [2.708, 8.444, 23.456], [4.08, 8.441, 21.984], [3.826, 6.676, 17.937], [0.32, 7.999, 17.307], [5.52, 4.941, 23.507], [7.96, 8.443, 23.444], [2.714, 1.07, 15.461], [2.886, 10.194, 19.237], [3.042, 3.058, 15.602], [0.266, 8.44, 23.504], [5.191, 3.191, 21.694], [1.561, 9.306, 16.231], [6.667, 10.19, 23.076], [9.331, 8.441, 21.974], [7.343, 1.075, 17.782], [3.297, 3.639, 17.597], [4.085, 9.822, 17.667], [5.192, 6.69, 21.692], [4.078, 4.941, 21.986], [2.665, 10.197, 21.5], [3.68, 4.852, 19.802], [7.355, 2.478, 15.276], [5.194, 5.304, 16.054], [8.928, 5.059, 19.799], [9.308, 8.445, 19.912], [5.637, 6.59, 14.823], [9.46, 2.575, 14.489], [9.924, 9.93, 17.691], [6.019, 0.034, 15.519], [3.651, 9.378, 15.354], [4.386, 10.355, 12.972], [9.701, 6.114, 12.278], [5.083, 5.866, 13.415], [6.451, 1.457, 16.319], [2.085, 4.927, 15.649]]}, "structure_after_r2SCAN": {"cell_angstrom": [10.5, 10.5, 29.0], "elements": "O O O O O O Si O Si Si Si O O O O O Si Si Si O O O O O O Si Si Si O O O Si O O O O Si O O O O Si O O O O Si Si O O Si Si O O Si O O O O O Si Si Si Si O O O Si O O O Si O O Hf O O Hf O Hf O O O Hf O Hf O O O O Hf O Hf Hf Hf Hf O O O O O O Hf O O O Hf O Hf O O O O Hf O O Hf Hf O O O Hf O O Hf O Hf O O O Hf Hf O O O Hf Hf O O O O Hf O O O O O O Tc Y O O Y O O O Tc O", "tags": "10111001101101000101001001100010000101111001000010001111001111100101010121112212222122111221211121121122211112112222121221122112211122122111222111111111111111", "positions_angstrom": [[7.757, 2.625, 10.055], [5.072, 6.774, 6.79], [5.965, 4.453, 9.726], [7.688, 4.559, 11.786], [1.119, 8.119, 12.209], [7.881, 7.636, 6.453], [1.552, 8.604, 6.796], [5.928, 9.021, 10.986], [4.575, 5.278, 9.925], [4.148, 9.952, 6.628], [8.47, 0.387, 12.004], [4.991, 6.771, 10.358], [2.979, 3.093, 6.698], [3.079, 2.26, 12.212], [3.766, 5.393, 8.52], [9.77, 1.144, 8.885], [4.413, 2.364, 6.929], [5.821, 9.568, 12.502], [8.202, 1.289, 9.289], [3.767, 4.548, 11.14], [1.189, 4.68, 8.279], [5.832, 3.13, 6.621], [1.783, 10.559, 12.473], [2.469, 7.542, 7.66], [9.342, 5.638, 5.732], [0.823, 6.562, 11.962], [3.219, 0.672, 12.071], [9.357, 4.074, 6.179], [6.7, 7.83, 8.645], [0.802, 9.751, 7.659], [1.153, 6.293, 10.372], [0.252, 5.694, 9.14], [4.373, 0.968, 6.081], [9.897, 6.681, 8.14], [2.63, 5.498, 6.197], [7.673, 6.987, 10.841], [3.447, 0.871, 9.082], [9.028, 1.824, 12.42], [0.683, 9.828, 10.215], [5.668, 2.858, 11.784], [1.66, 5.775, 13.107], [7.42, 2.819, 6.901], [1.883, 1.278, 8.899], [4.226, 3.744, 13.83], [0.444, 3.66, 6.091], [4.423, 2.023, 8.517], [1.805, 4.212, 6.823], [0.62, 0.262, 8.899], [7.091, 10.517, 12.785], [3.784, 10.035, 8.221], [9.432, 7.019, 6.6], [6.34, 7.835, 7.067], [5.628, 8.428, 13.585], [9.483, 5.056, 9.959], [6.334, 7.657, 10.213], [9.407, 3.864, 16.88], [8.34, 2.939, 5.493], [7.462, 1.465, 7.834], [0.752, 6.708, 15.502], [3.72, 0.405, 10.575], [4.211, 3.439, 12.257], [8.633, 5.724, 11.175], [2.092, 6.311, 14.625], [3.541, 6.37, 7.246], [8.438, 3.956, 7.577], [8.03, 0.149, 10.412], [2.795, 9.296, 5.923], [6.779, 3.588, 10.847], [5.598, 9.187, 6.503], [9.64, 9.795, 12.328], [0.24, 7.899, 6.056], [0.644, 9.592, 11.808], [8.278, 3.326, 21.138], [3.257, 7.381, 14.565], [2.865, 6.951, 19.072], [9.436, 1.652, 19.469], [8.277, 10.328, 21.139], [4.439, 1.573, 21.636], [1.213, 3.836, 18.474], [1.774, 6.822, 22.731], [8.321, 1.575, 23.096], [10.806, 6.824, 21.337], [10.805, 3.324, 21.339], [2.916, 3.081, 19.01], [3.068, 5.072, 23.107], [1.774, 3.322, 22.731], [1.293, 6.378, 18.031], [7.676, 6.662, 14.397], [1.903, 8.732, 18.665], [8.321, 5.074, 23.094], [7.028, 3.321, 22.725], [7.312, 9.065, 18.474], [9.691, 5.073, 21.623], [5.32, 5.027, 17.78], [0.692, 4.772, 16.833], [5.566, 8.332, 17.848], [0.628, 1.572, 23.152], [9.308, 7.132, 17.24], [4.334, 8.54, 19.54], [5.882, 1.571, 23.157], [10.009, 0.901, 15.068], [1.157, 2.938, 15.668], [1.774, 10.321, 22.732], [0.627, 5.073, 23.153], [3.028, 6.826, 21.15], [5.247, 1.971, 16.124], [1.068, 0.741, 16.218], [6.774, 3.792, 18.288], [8.643, 3.405, 18.698], [10.804, 10.322, 21.34], [5.661, 8.02, 15.891], [4.173, 1.527, 19.547], [5.552, 10.322, 21.344], [7.028, 6.821, 22.725], [3.069, 1.576, 23.108], [5.881, 8.571, 23.156], [8.423, 6.979, 18.942], [9.691, 1.573, 21.624], [2.045, 1.263, 18.067], [3.026, 3.327, 21.148], [8.279, 6.826, 21.138], [8.849, 10.294, 18.869], [6.531, 6.55, 18.452], [3.069, 8.574, 23.105], [4.44, 8.572, 21.634], [4.119, 6.797, 17.588], [0.55, 8.13, 17.113], [5.881, 5.072, 23.156], [8.32, 8.574, 23.093], [2.877, 1.081, 15.175], [3.2, 10.334, 18.902], [3.268, 3.044, 15.412], [0.627, 8.571, 23.153], [5.552, 3.322, 21.344], [1.696, 9.343, 15.906], [7.028, 10.321, 22.726], [9.692, 8.572, 21.623], [7.704, 1.311, 17.586], [3.848, 3.591, 17.293], [4.346, 9.902, 17.307], [5.553, 6.821, 21.342], [4.439, 5.072, 21.635], [3.026, 10.328, 21.149], [3.998, 4.988, 19.46], [7.602, 2.563, 14.967], [5.695, 5.403, 15.778], [9.261, 5.161, 19.436], [9.635, 8.545, 19.551], [6.018, 6.698, 14.558], [9.714, 2.691, 14.249], [10.197, 10.06, 17.438], [6.799, -0.099, 15.395], [3.808, 9.392, 15.107], [4.427, 10.443, 12.916], [9.759, 6.193, 12.242], [5.422, 5.95, 13.177], [6.858, 1.441, 16.036], [2.448, 4.98, 15.515]]}, "run_times": ["melt and quench of 2 cells with the learned potential PET-MAD, 64 runs (158 atoms): 2,080 to 5,128 s each on 4 vCPUs (AMD EPYC, Intel Xeon).", "r²SCAN relaxation, 128 runs (158 atoms): 125 to 677 s each on 16 vCPUs (AMD EPYC, Intel Xeon).", "HSE06 single point, 3 runs (158 atoms): 720 to 1,061 s each on 16 vCPUs (AMD EPYC)."]}